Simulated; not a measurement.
{"material": "amorphous In₀.₈Si₀.₂O₁.₆ on GaN", "family": "amorphous insulators on GaN and silicon carbide", "design": {"channel": "GaN", "host": "In", "guest": "Si", "share": 0.2, "nitrogen": 0}, "what": "one cell of amorphous In₀.₈Si₀.₂O₁.₆", "formula": "In36O72Si9", "method": "Quenched from the melt with the learned potential PET-MAD, which also gave the vibrations, and relaxed with its cell in r²SCAN (our DFT code). The gap with vibrations is from one snapshot, so its difference from the gap at rest is noisy. A gap is at Γ. It passes over one filled level for every 20 anions, and up to as many empty ones that are spread over fewer than ten atoms. The optical permittivity is from r²SCAN in VASP.", "check_against_measurements": {"summary": "Barriers for holes were compared with 18 photoemission values from three groups, mostly of simple oxides on GaN. A change of insulator within one group's values was 0.63 eV off, against 1.03 eV for predicting no change, but among the metal oxides alone it was hardly better than predicting no change. Barriers for electrons failed the same check (1.6 eV off, no better than no change), and oxynitrides, the interface's own dipole and the other properties are unchecked.", "properties": {"barrier for holes": {"bar": "missed, with an error in a change of 0.63 eV, where 0.5 was allowed and predicting no change gives 1.03", "least_change_taken_as_resolved": "0.65 eV"}}, "failed": {"barrier for electrons": "an error in a change of 1.63 eV, against a bar of 0.50 and 1.60 for predicting no change"}}, "known_limit": "Against 12 measured cases on GaN and SiC, ten of this method's conduction edges were within about 0.8 eV, as often high as low. MgO's was about 3 eV too low, and that of an oxide of Al and Ti 1.5 eV too high. So a change in the barrier for electrons between insulators was no better than predicting none.", "caveats": ["By our own rule, a cell is partly crystallised if its cations' strongest Bragg peak is over half a perfect crystal's. Glassy ones have 0.15 to 0.4 of it, and some lie between.", "The hybrid's gaps of these glasses can miss those of real films by about 2 eV either way. Silica's is 9.9 eV against a measured 8.9 (Afanas'ev and Stesmans, 2000), and MgO's barriers on GaN are 2.3 eV for holes and 0.1 for electrons, against a measured 1.2 and 2.8 (Supardan and colleagues, 2019)."], "quench_ps": 14.7, "partly_crystallised": false, "density_g_cm3": 5.841, "optical_permittivity_zz": 3.83, "gap_ev": {"r2scan": 1.854, "hse06": 2.867, "dielectric_dependent_pbe0": 3.7, "dielectric_dependent_pbe0_with_vibrations": 3.488}, "cations": {"In": {"anions_around": 5.361, "median_bond_angstrom": 2.139}, "Si": {"anions_around": 4.0, "median_bond_angstrom": 1.631}}, "largest_force_left_ev_angstrom": 0.028, "structure_from_learned_potential": {"lattice_angstrom": [[11.657, 0.0, 0.0], [0.0, 11.657, 0.0], [0.0, 0.0, 11.657]], "sites_fractional": [["In", 0.504, 0.373, 0.5077], ["O", 0.8728, 0.8448, 0.3501], ["In", 0.3449, 0.9025, 0.7874], ["O", 0.5872, 0.0237, 0.0081], ["O", 0.9786, 0.2762, 0.2861], ["O", 0.1278, 0.2333, 0.8778], ["O", 0.7677, 0.4197, 0.3634], ["In", 0.8241, 0.3645, 0.2027], ["O", 0.3652, 0.2917, 0.7828], ["In", 0.101, 0.3533, 0.1768], ["O", 0.9455, 0.5868, 0.4979], ["O", 0.0349, 0.9817, 0.7085], ["O", 0.7153, 0.7035, 0.494], ["O", 0.6645, 0.5509, 0.854], ["In", 0.5727, 0.429, 0.9713], ["O", 0.9854, 0.5698, 0.8829], ["O", 0.1342, 0.422, 0.3555], ["O", 0.8121, 0.6216, 0.0247], ["O", 0.4275, 0.1928, 0.5911], ["O", 0.798, 0.9047, 0.5749], ["O", 0.1457, 0.5071, 0.1], ["O", 0.3234, 0.4971, 0.2745], ["O", 0.2194, 0.2302, 0.1249], ["O", 0.4087, 0.4062, 0.0599], ["O", 0.9372, 0.3644, 0.558], ["In", 0.8569, 0.9187, 0.746], ["Si", 0.8489, 0.2978, 0.9651], ["O", 0.2085, 0.8381, 0.665], ["In", 0.1038, 0.6671, 0.7716], ["In", 0.0241, 0.5586, 0.3445], ["Si", 0.2619, 0.4594, 0.3971], ["O", 0.4408, 0.5587, 0.8961], ["In", 0.8183, 0.0055, 0.4258], ["O", 0.5144, 0.1948, 0.1431], ["O", 0.1761, 0.6895, 0.939], ["O", 0.5176, 0.0992, 0.76], ["In", 0.9973, 0.6052, 0.057], ["In", 0.6733, 0.423, 0.726], ["O", 0.7, 0.7721, 0.7647], ["O", 0.9545, 0.2878, 0.0624], ["O", 0.054, 0.5017, 0.6825], ["In", 0.4786, 0.4147, 0.2296], ["In", 0.4748, 0.8306, 0.0843], ["O", 0.6177, 0.7253, 0.0358], ["In", 0.8925, 0.7578, 0.5264], ["O", 0.9428, 0.5022, 0.2004], ["O", 0.9389, 0.1386, 0.4608], ["O", 0.8237, 0.9256, 0.1067], ["In", 0.0566, 0.3959, 0.8323], ["O", 0.5202, 0.5172, 0.3865], ["In", 0.0484, 0.8723, 0.3077], ["O", 0.8104, 0.1623, 0.9603], ["O", 0.9461, 0.7411, 0.703], ["In", 0.1175, 0.0633, 0.8523], ["In", 0.6127, 0.1537, 0.2851], ["In", 0.6183, 0.1086, 0.6103], ["In", 0.807, 0.286, 0.4802], ["In", 0.6546, 0.1267, 0.8788], ["In", 0.359, 0.4721, 0.7553], ["O", 0.6657, 0.9836, 0.3181], ["O", 0.6606, 0.3046, 0.5938], ["In", 0.2889, 0.2829, 0.962], ["In", 0.2943, 0.6838, 0.2981], ["In", 0.2937, 0.5637, 0.0094], ["O", 0.7049, 0.1422, 0.4574], ["O", 0.0472, 0.8677, 0.5006], ["O", 0.3583, 0.7935, 0.4221], ["O", 0.3273, 0.7169, 0.1234], ["O", 0.9972, 0.0032, 0.9976], ["O", 0.6186, 0.3053, 0.8532], ["O", 0.2639, 0.6134, 0.7078], ["O", 0.3873, 0.0735, 0.3501], ["O", 0.3194, 0.3539, 0.4669], ["O", 0.2263, 0.4414, 0.8838], ["O", 0.4609, 0.7733, 0.6848], ["O", 0.8192, 0.5255, 0.6751], ["O", 0.2551, 0.583, 0.4617], ["In", 0.7226, 0.8425, 0.2306], ["O", 0.3993, 0.9951, 0.1225], ["Si", 0.6949, 0.627, 0.0992], ["Si", 0.9372, 0.4915, 0.6069], ["Si", 0.3983, 0.1675, 0.7312], ["O", 0.4398, 0.8235, 0.9122], ["O", 0.1115, 0.7032, 0.2964], ["Si", 0.1211, 0.935, 0.6021], ["Si", 0.4764, 0.0939, 0.055], ["O", 0.1585, 0.1611, 0.3526], ["O", 0.7431, 0.0582, 0.7389], ["O", 0.7748, 0.1922, 0.2236], ["O", 0.7367, 0.6646, 0.2301], ["O", 0.7533, 0.3721, 0.0355], ["O", 0.5285, 0.2933, 0.3498], ["O", 0.882, 0.8306, 0.9005], ["O", 0.5052, 0.4775, 0.6526], ["O", 0.1885, 0.9191, 0.208], ["In", 0.6264, 0.8113, 0.6062], ["In", 0.682, 0.5757, 0.381], ["O", 0.0073, 0.7898, 0.089], ["O", 0.5487, 0.955, 0.5383], ["Si", 0.0189, 0.159, 0.3479], ["O", 0.4004, 0.1475, 0.9542], ["In", 0.3244, 0.7127, 0.5771], ["O", 0.9841, 0.0479, 0.265], ["In", 0.4795, 0.9218, 0.3769], ["In", 0.2641, 0.0814, 0.2145], ["In", 0.8252, 0.646, 0.8298], ["In", 0.5495, 0.6985, 0.8464], ["O", 0.2969, 0.0726, 0.7466], ["O", 0.2179, 0.9349, 0.9142], ["O", 0.6126, 0.5154, 0.1284], ["O", 0.5385, 0.8124, 0.2481], ["In", 0.8883, 0.1052, 0.1154], ["Si", 0.9257, 0.8829, 0.0196], ["O", 0.8857, 0.3469, 0.8423], ["In", 0.2927, 0.1609, 0.4769], ["In", 0.1909, 0.8289, 0.0505], ["O", 0.1921, 0.0345, 0.544]]}, "structure_after_r2scan": {"lattice_angstrom": [[11.422, 0.095, 0.008], [0.095, 11.572, 0.392], [0.008, 0.392, 11.926]], "sites_fractional": [["In", 0.5049, 0.3745, 0.5112], ["O", 0.8692, 0.8499, 0.3561], ["In", 0.3425, 0.8948, 0.7817], ["O", 0.5845, 0.0108, 0.0104], ["O", 0.9765, 0.2771, 0.2764], ["O", 0.1169, 0.2255, 0.8612], ["O", 0.8027, 0.4376, 0.3665], ["In", 0.8112, 0.3743, 0.1971], ["O", 0.3507, 0.2841, 0.7678], ["In", 0.1046, 0.3565, 0.1765], ["O", 0.9445, 0.5896, 0.4988], ["O", 0.0316, 0.9825, 0.6977], ["O", 0.7124, 0.71, 0.4943], ["O", 0.6654, 0.5445, 0.8536], ["In", 0.5765, 0.4242, 0.9778], ["O", 0.9872, 0.5621, 0.8847], ["O", 0.1287, 0.4232, 0.357], ["O", 0.8183, 0.6294, 0.0224], ["O", 0.432, 0.1895, 0.5862], ["O", 0.794, 0.9073, 0.5768], ["O", 0.1565, 0.5106, 0.1048], ["O", 0.3227, 0.5112, 0.2861], ["O", 0.2143, 0.2257, 0.1173], ["O", 0.4302, 0.4305, 0.0829], ["O", 0.9393, 0.3634, 0.5691], ["In", 0.8526, 0.9147, 0.7443], ["Si", 0.8437, 0.2962, 0.9601], ["O", 0.2056, 0.8336, 0.6649], ["In", 0.1054, 0.6681, 0.7749], ["In", 0.9948, 0.5444, 0.3409], ["Si", 0.2544, 0.4642, 0.4023], ["O", 0.4385, 0.5509, 0.8909], ["In", 0.8168, 0.0099, 0.4264], ["O", 0.5147, 0.1846, 0.1395], ["O", 0.1715, 0.6893, 0.9423], ["O", 0.5143, 0.0923, 0.7592], ["In", 0.0084, 0.6112, 0.0494], ["In", 0.6746, 0.4175, 0.7282], ["O", 0.6998, 0.773, 0.768], ["O", 0.9561, 0.2866, 0.049], ["O", 0.0527, 0.5044, 0.6852], ["In", 0.4884, 0.4452, 0.2443], ["In", 0.4797, 0.8303, 0.0805], ["O", 0.6054, 0.7013, 0.0417], ["In", 0.8928, 0.7591, 0.5319], ["O", 0.9458, 0.4969, 0.1851], ["O", 0.9434, 0.1394, 0.4568], ["O", 0.8266, 0.933, 0.1074], ["In", 0.05, 0.3941, 0.8325], ["O", 0.5309, 0.5273, 0.3956], ["In", 0.045, 0.8671, 0.3094], ["O", 0.8015, 0.1614, 0.9633], ["O", 0.9428, 0.7413, 0.7082], ["In", 0.1066, 0.056, 0.8395], ["In", 0.6037, 0.16, 0.2884], ["In", 0.6188, 0.1045, 0.6095], ["In", 0.8134, 0.2883, 0.484], ["In", 0.6488, 0.1231, 0.8766], ["In", 0.36, 0.4649, 0.7586], ["O", 0.6625, 0.9879, 0.3236], ["O", 0.6656, 0.3057, 0.596], ["In", 0.271, 0.2624, 0.9493], ["In", 0.2818, 0.693, 0.2983], ["In", 0.3011, 0.5603, 0.011], ["O", 0.7051, 0.1489, 0.4576], ["O", 0.0464, 0.8701, 0.5007], ["O", 0.3571, 0.7911, 0.4201], ["O", 0.3286, 0.7185, 0.1245], ["O", 0.0032, 0.0112, 0.9987], ["O", 0.606, 0.3037, 0.8557], ["O", 0.2628, 0.6099, 0.7118], ["O", 0.3959, 0.0768, 0.3445], ["O", 0.3188, 0.3522, 0.4664], ["O", 0.2255, 0.4323, 0.8927], ["O", 0.4573, 0.768, 0.6863], ["O", 0.8156, 0.5284, 0.6731], ["O", 0.2501, 0.5803, 0.4708], ["In", 0.7254, 0.8536, 0.2346], ["O", 0.3903, 0.9907, 0.1183], ["Si", 0.7088, 0.6271, 0.1081], ["Si", 0.9367, 0.492, 0.6091], ["Si", 0.3936, 0.1629, 0.7222], ["O", 0.4412, 0.8204, 0.9113], ["O", 0.0955, 0.6938, 0.3022], ["Si", 0.1202, 0.9355, 0.5971], ["Si", 0.4765, 0.0889, 0.0565], ["O", 0.1634, 0.163, 0.3443], ["O", 0.7443, 0.0619, 0.7404], ["O", 0.7696, 0.199, 0.221], ["O", 0.7532, 0.6761, 0.229], ["O", 0.75, 0.3726, 0.0272], ["O", 0.5335, 0.3044, 0.3522], ["O", 0.8866, 0.8434, 0.9042], ["O", 0.504, 0.4748, 0.6513], ["O", 0.1912, 0.9093, 0.2136], ["In", 0.6237, 0.8085, 0.6088], ["In", 0.6949, 0.5848, 0.3842], ["O", 0.0107, 0.7929, 0.0894], ["O", 0.5432, 0.956, 0.5375], ["Si", 0.0209, 0.1592, 0.343], ["O", 0.4079, 0.1514, 0.9513], ["In", 0.3223, 0.7071, 0.576], ["O", 0.9861, 0.0496, 0.2667], ["In", 0.484, 0.9171, 0.3768], ["In", 0.264, 0.0761, 0.2161], ["In", 0.8243, 0.6367, 0.8289], ["In", 0.548, 0.6932, 0.8497], ["O", 0.2908, 0.0684, 0.7395], ["O", 0.2167, 0.9307, 0.9071], ["O", 0.6539, 0.5027, 0.159], ["O", 0.5433, 0.8164, 0.2449], ["In", 0.8905, 0.1123, 0.1172], ["Si", 0.9281, 0.8917, 0.0196], ["O", 0.8727, 0.3481, 0.8355], ["In", 0.2993, 0.1626, 0.468], ["In", 0.1935, 0.8306, 0.0507], ["O", 0.1986, 0.032, 0.5366]]}, "run_times": ["r²SCAN and HSE06 on the channel's crystal in our DFT code (4 atoms): 11 s on 16 vCPUs (Intel Xeon).", "melt, quench and vibrations of the glass with PET-MAD, 6 runs (117 atoms): 1,659 to 2,165 s each on 4 vCPUs (AMD EPYC).", "r²SCAN relaxation of the glass in our DFT code, 6 runs (117 atoms): 215 to 881 s each on 16 vCPUs (AMD EPYC, Intel Xeon).", "levels of the glass in our DFT code, once with HSE06 and twice with dielectric-dependent PBE0, 6 runs (117 atoms): 331 to 595 s each on 16 vCPUs (AMD EPYC, Intel Xeon).", "melt and quench of the insulator on the channel with PET-MAD, 10 runs (294 atoms): 687 to 1,777 s each on 16 vCPUs (AMD EPYC, Intel Xeon).", "r²SCAN relaxation of the stack in our DFT code, 10 runs (384 atoms): 381 to 871 s each on 16 vCPUs (AMD EPYC, Intel Xeon)."]}